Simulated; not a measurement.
{"formula": "K2Sc2SnS6", "space_group": "C2/m", "property": "Mössbauer parameters", "of": {"nucleus": "119Sn"}, "method": {"name": "r²SCAN+rVV10", "program": "dft", "known_error": "In our tests its isomer shifts missed 27 measured ones by 0.12 mm/s on average, and its splittings were typically a quarter off, and too large for tin(II)."}, "notes": ["The parameters are for atoms at rest. Velocities are for the γ ray of 23.87 keV. The splitting has the sign of eQVzz, for the excited level's tabulated quadrupole moment Q of −132 mb (Stone, IAEA, INDC(NDS)-0833, 2021).", "The isomer shift is against CaSnO₃ or SnO₂, from the density at the nucleus by a straight line that is fitted to the measured shifts of 27 sites. How well it ranks similar crystals hasn't been tested.", "Spin–orbit coupling is left out, which can move the gradients at and beside Sn. In our tests it moved some heavy elements' by next to nothing, and Bi's in Bi₂Se₃ by over half.", "The remaining notes are on the crystal's structure and ground state.", "The gap in r²SCAN+rVV10 is typically 20 to 30% too narrow, by our tests."], "values": {"sites": {"Sn": {"isomer_shift_mm_per_s": 1.04, "quadrupole_splitting_mm_per_s": 0.22, "Vzz_1e21_V_per_m2": -2.58, "asymmetry": 0.32, "Vzz_axis": "towards a neighbouring S"}}}, "structure": {"cell": {"a": 6.482, "b": 11.248, "c": 7.751, "beta": 106.41}, "sites": [["K", "4g", 0, 0.168, 0], ["Sc", "4h", 0, 0.3326, 0.5], ["Sn", "2c", 0, 0, 0.5], ["S", "4i", 0.2644, 0, 0.3093], ["S", "8j", 0.2308, 0.1649, 0.692]], "relaxed_in": "r²SCAN+rVV10", "starting_structure": "a calculated one from the Alexandria database"}, "ground_state": {"method": "r²SCAN+rVV10", "program": "dft", "energy_above_hull_meV_per_atom": 7, "magnetic_order": "none"}, "notes_on_the_results": {"notes": ["By Löwdin's projections, Sn's valence shell holds 1.14 s and 1.98 p electrons, of which the p orbital along the axis of Vzz holds 0.67 electrons, and the two across it 0.65 each on average. These counts move charge from anions to cations, so they compare only between sites with like neighbours, and to about 0.03 electron. In our tests an imbalance of under 0.2 electron followed the gradient poorly. In a few test crystals an s electron was worth about +3.6 mm/s of shift, and a p electron −0.4."]}, "run_times": {"this_property": ["r²SCAN+rVV10 single point with electric field gradients (11 atoms, 180 k-points): 12 s on 16 vCPUs (Intel Xeon).", "r²SCAN+rVV10 single point (11 atoms, 180 k-points): 7 s on 16 vCPUs (AMD EPYC).", "Together these used 5.1 vCPU-minutes."]}}